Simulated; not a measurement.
{"formula": "Mg3Ir4Al7", "space_group": "C2/m", "property": "optical response and colour of a metal", "method": {"name": "r²SCAN", "program": "dft", "known_error": "In our tests on 21 metals, its reflectance near 633 nm missed the measured one by 4 percentage points in the median, but by 19 to 28 in copper, TiN and AuAl₂, and in an earlier test by 38 in VN."}, "notes": ["The spectrum is that of independent particles, without local fields or spin–orbit coupling. The free electrons' damping isn't calculated, but taken as 0.1 eV. The transitions between bands are smeared by 0.1 eV, and their lifetimes, which would smooth peaks and dips, are left out.", "A reflectance is a flat surface's at normal incidence, and the colour is that of its mirror reflection in daylight. They and ε are means over polarisations. The film is free-standing and has that mean ε, and the sunlight is AM1.5G. The sphere is far smaller than the wavelength, and a value for a range is a mean over photon energy.", "The lowest plasmon is taken as the first energy at which ε₁ rises through zero with an ε₂ under 2, or under 5 if that zero is sharp. The strongest peak of energy loss can lie far higher. Over 8 eV ε₁ often grazes zero, so the plasmon can be many eV wide, and another zero could have counted. Its energy hasn't been tested against measurement."], "structure": {"cell": {"a": 13.022, "b": 4.317, "c": 10.015, "beta": 124.74}, "sites": [["Mg", "2a", 0, 0, 0], ["Mg", "4i", 0.3357, 0, 0.2702], ["Ir", "4i", 0.0737, 0, 0.7984], ["Ir", "4i", 0.2465, 0, 0.6799], ["Al", "2c", 0, 0, 0.5], ["Al", "4i", 0.1823, 0, 0.3903], ["Al", "4i", 0.3117, 0, 0.971], ["Al", "4i", 0.4609, 0, 0.7595]], "relaxed_in": "r²SCAN", "starting_structure": "a calculated one from the Alexandria database"}, "values": {"unscreened_plasma_energy_of_free_electrons_eV": 3.75, "least_unscreened_plasma_energy_over_polarisations_eV": 2.29, "polarisation_of_plasmon_and_onset": "in the direction in which the crystal conducts best", "lowest_plasmon_eV": 17.58, "interband_onset_eV": null, "reflectance_percent": {"450 nm": 40, "550 nm": 41, "633 nm": 46, "650 nm": 49}, "permittivity_at_633_nm": {"ε1": -1.1, "ε2": 11}, "interband_ε2": {"0.5 eV": 71, "0.75 eV": 50, "1 eV": 29, "1.25 eV": 18, "1.5 eV": 17, "2 eV": 10, "3 eV": 9.9, "5 eV": 9.7}, "plasmonic_quality_−ε1/ε2_at_633_nm": 0.1, "colour_CIELAB": {"L*": 71, "a*": 1, "b*": 2, "C*": 3}, "sunlight_absorbed_by_an_opaque_piece_percent": 45, "daylight_through_a_10_nm_film_percent": 38, "width_of_hyperbolic_range_eV": 0.0, "absorption_of_a_small_sphere_in_water_um2_per_um3": {"400 to 700 nm": 20, "700 to 1350 nm": 7.2}, "mean_interband_ε2_from_800_to_2500_nm": 34}, "ground_state": {"method": "r²SCAN", "program": "dft", "energy_above_hull_meV_per_atom": 75, "magnetic_order": "none"}, "notes_on_the_results": {"notes": ["The free electrons' plasma energy is 3.75 eV (5.1 along b, 3.4 at 54° from c and 2.3 at 19° from a). The plasmon is given for light polarised in the direction in which the crystal conducts best. That polarisation's ε₁ first rises through zero at 2.10 eV, but with an ε₂ of 8.1 that is too damped to count as a plasmon. The lowest zero that is sharp, or has little loss, is the plasmon at 17.58 eV.", "Up to 8 eV, the mean ε₂ of the transitions between bands has a local peak of 11 at 4.1 eV. For light polarised in the direction in which the crystal conducts best, the ε₂ of the transitions between bands is already over 1 at 0.3 eV, the lowest energy that is looked at, so no onset is given. A clear window, in which it stays under 1 just above the plasmon, is looked for only where the plasmon lies under 5 eV.", "At 633 nm, by axis, ε is −2.7 + 13i at 61° from c, −2.2 + 7.8i along b and 1.6 + 11i at 26° from a. Depending on the polarisation, the reflectance runs from 42 to 51%, a contrast of 9 points.", "The absorption of a small sphere of it in water has no strong, clear peak between 0.5 and 5 eV, but rises to 50 μm² per μm³ by 5 eV. The sphere's plasmon needs ε₁ near −3.5 and a small ε₂.", "From 4.19 eV to 6.02 eV, ε₁ is negative for one polarisation and positive for another, and that is the widest of several such stretches. But to count as hyperbolic it has to be larger in size than ε₂ in both, and no such range is 0.05 eV wide. Within that stretch it comes nearest at 4.91 eV, where ε is −2.1 + 12i at 19° from a and 1.9 + 10i at 16° from c."]}, "run_times": {"this_property": ["r²SCAN single point with independent-particle optics (14 atoms, 288 k-points, 151 bands, k·p interpolation between the k-points): 50 s on 16 vCPUs (AMD EPYC)."]}}